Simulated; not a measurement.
{"formula": "YCu2Sn2", "space_group": "P4/nmm", "property": "surface energy and work function", "of": {"face": "(0 0 1)", "terminations": ["Y, with Sn at 1.13 Å beneath it as cut", "Cu, with 2 Sn at 1.50 Å beneath it as cut"]}, "method": {"name": "r²SCAN on a slab", "program": "dft", "known_error": "In our r²SCAN tests, work functions were 0.2 eV too low on average and up to 0.7 (37 faces of 16 crystals), and five elements' mean surface energies within 21% of measurement; compounds' are untested."}, "notes": ["The surface stress is rough: in our test on one face of a metal, it went from 0.8 to 1.9 N/m with the mesh and the thickness.", "The cut breaks 21.2 Y–Cu (3.35 Å), 21.2 Y–Sn (3.58 Å) and 5.3 Cu–Sn (2.48 Å) bonds per nm², for the two new faces together.", "The slab's two sides differ, so its energy and stress are their means, and any pair of numbers is in the order of the terminations.", "The slab is bare and stoichiometric. A learned potential (PET-OMat) chose its cut and starting positions, from which r²SCAN relaxed it, with its middle held. A reconstruction may have been missed, and no other thickness was tried.", "The values leave out spin–orbit coupling.", "The remaining notes are on the crystal's structure and ground state.", "r²SCAN puts grey tin, the reference for Sn, about 0.1 eV per atom too far below white tin, the metal (against the real difference in Mehl et al., arXiv:2010.07168). So a metal's formation energy can be about 0.1 eV too high for each Sn atom, as our fit to measured intermetallics also finds, with a wide scatter. That changes its energy above the hull only where elemental Sn is a competing phase."], "caution": "The crystal's structure or ground state is in some doubt; see the notes after the results.", "structure": {"origin_choice": 2, "cell": {"a": 4.342, "c": 10.741}, "sites": [["Y", "2c", 0.25, 0.25, 0.235], ["Cu", "2a", 0.75, 0.25, 0], ["Cu", "2c", 0.25, 0.25, 0.6394], ["Sn", "2b", 0.75, 0.25, 0.5], ["Sn", "2c", 0.25, 0.25, 0.8703]], "relaxed_in": "r²SCAN", "starting_structure": "a calculated one from the Materials Project", "slab": {"atoms": 10, "thickness_A": 10.7, "surface_cell": {"a": 4.34, "b": 4.34, "gamma": 90.0}}}, "values": {"mean_surface_energy_J_per_m2": 0.95, "work_function_eV": [3.11, 3.86], "mean_tensile_surface_stress_averaged_over_directions_N_per_m": -0.4, "outer_atoms_move_out_from_slab_middle_A": [{"Y": -0.53}, {"Cu": -0.11}]}, "ground_state": {"method": "r²SCAN", "program": "dft", "energy_above_hull_meV_per_atom": 48, "magnetic_order": "none"}, "notes_on_the_results": {"notes": ["The remaining notes are on the crystal's structure and ground state.", "Learned potentials relaxed some other structures of this formula and put them higher, and DFT didn't calculate them, so one may still be lower."]}, "run_times": {"this_property": ["The learned potential PET-OMat, first guess at the structure, which DFT may not use (10 atoms): 8 s on 4 vCPUs (AMD EPYC).", "The learned potential PET-OMat, screening and relaxations of candidate slabs, 3 runs (at most 112 atoms): from 35 s (1 face) to 4.9 min (13 faces) on 16 vCPUs, summing to 6.2 min.", "r²SCAN relaxation in a fixed cell (40 atoms, 27 k-points, cell with vacuum, 5 steps): 63 s on 16 vCPUs (AMD EPYC).", "r²SCAN single point, 2 runs: 88 s (10 atoms, 1,040 k-points) and 3.8 min (40 atoms, 52 k-points, cell with vacuum) on 4 vCPUs (Intel Xeon 6975P-C).", "r²SCAN relaxation in a fixed cell, 2 runs (cell with vacuum): 14 s (10 atoms, 81 k-points, 3 steps) and 55 s (30 atoms, 36 k-points, 6 steps) on 16 vCPUs (AMD EPYC).", "r²SCAN single point (10 atoms, 169 k-points, cell with vacuum): 45 s on 4 vCPUs (AMD EPYC).", "r²SCAN single point, 3 runs: from 12 s (10 atoms, 1,183 k-points) to 41 s (30 atoms, 78 k-points, cell with vacuum) on 16 vCPUs (AMD EPYC), summing to 73 s.", "Together these used 3.0 vCPU-hours.", "These runs were for 3 cuts of its faces together."]}}